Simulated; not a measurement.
{"formula": "Ta5Mo4Pd", "space_group": "P4/mmm", "property": "electric field gradients and quadrupole couplings", "method": {"name": "r²SCAN", "program": "our DFT code", "known_error": "In our tests on 74 crystals, 83 quadrupole couplings of various elements lay typically 10% from the measured ones, and within 25% four times in five, though small ones can be far off."}, "notes": ["The gradients are for atoms at rest. Vzz is the tensor's principal value of largest size. A coupling is the size of eQVzz/h, for the isotope's tabulated quadrupole moment Q (Stone, IAEA, INDC(NDS)-0833, 2021). A site's number counts its element's sites in the structure's order.", "Spin–orbit coupling is left out, which can move the gradients at and beside Ta. In our tests it moved some heavy elements' by next to nothing, and Bi's in Bi₂Se₃ by over half.", "The gradient at Pd is what is left of large parts that cancel. In our repeats of gradients over 0.3 × 10²¹ V/m² that passed our other checks, our DFT code's and VASP's sizes differed by over a quarter at 3 of 36 sites of Pd and 12 of 55 of Pt."], "caution": "Some of these results are doubtful; see the notes after them.", "values": {"sites": {"Ta1": {"Vzz_1e21_V_per_m2": null}, "Ta2": {"Vzz_1e21_V_per_m2": -4.2, "asymmetry": 0.0, "isotope": "181Ta", "quadrupole_coupling_size_MHz": 322, "highest_NQR_line_MHz": 69.0}, "Ta3": {"Vzz_1e21_V_per_m2": 12.2, "asymmetry": 0.0, "isotope": "181Ta", "quadrupole_coupling_size_MHz": 933, "highest_NQR_line_MHz": 200}, "Mo1": {"Vzz_1e21_V_per_m2": -0.2, "asymmetry": 0.0, "Vzz_axis": "along c", "isotope": "95Mo", "quadrupole_coupling_size_MHz": 0.105, "highest_NQR_line_MHz": 0.032}, "Mo2": {"Vzz_1e21_V_per_m2": 3.74, "asymmetry": 0.0, "Vzz_axis": "along c", "isotope": "95Mo", "quadrupole_coupling_size_MHz": 1.99, "highest_NQR_line_MHz": 0.597}, "Pd": {"Vzz_1e21_V_per_m2": -5.48, "asymmetry": 0.0, "isotope": "105Pd", "quadrupole_coupling_size_MHz": 87.5, "highest_NQR_line_MHz": 26.2}}}, "structure": {"cell": {"a": 3.237, "c": 15.904}, "sites": [["Ta", "1a", 0, 0, 0], ["Ta", "2g", 0, 0, 0.2009], ["Ta", "2g", 0, 0, 0.3961], ["Mo", "2h", 0.5, 0.5, 0.1006], ["Mo", "2h", 0.5, 0.5, 0.3037], ["Pd", "1d", 0.5, 0.5, 0.5]], "relaxed_in": "r²SCAN", "starting_structure": "a calculated one from the Alexandria database"}, "ground_state": {"method": "r²SCAN", "program": "our DFT code", "energy_above_hull_meV_per_atom": 35, "magnetic_order": "none"}, "notes_on_the_results": {"notes": ["In 10²¹ V/m², Vzz comes out as −0.64 (asymmetry 0.00) at Ta1. That isn't given as a value, since it changes much with the k-points.", "At Mo1, a coarser mesh of k-points changes the gradient by 14%.", "By Löwdin's projections, Mo1's d orbitals hold 5.41 electrons, and dxy + dx²−y² − (dxz + dyz)/2 − dz² is 0.00, with z along the axis of Vzz; Mo2's d orbitals hold 5.45 electrons, and dxy + dx²−y² − (dxz + dyz)/2 − dz² is −0.01, with z along the axis of Vzz. These counts move charge from anions to cations, so they compare only between sites with like neighbours, and to about 0.03 electron. A positive imbalance makes Vzz more positive, but uneven p orbitals, which aren't counted, often outweigh it.", "At Ta2, Ta3 and Pd, a coarser mesh of k-points may change the gradient by up to a quarter, or by 0.04 × 10²¹ V/m² where it is small."]}, "run_times": {"this_property": ["Our DFT code, r²SCAN single point with electric field gradients, 2 runs (10 atoms): 12 s (1,176 k-points) and 17 s (2,400 k-points) on 16 vCPUs.", "Our DFT code, r²SCAN single point (10 atoms, 512 k-points): 35 s on 4 vCPUs (AMD EPYC).", "Together these used 10 vCPU-minutes."]}}